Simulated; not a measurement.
{"formula": "YSiO2N", "space_group": "C2/c", "property": "point defect", "of": {"defect": "Mg on Y's site", "site": ["Y", "4e", 0, 0.0084, 0.25]}, "method": {"name": "HSE06 supercell at one k-point, with the atoms held where r²SCAN left them after a search in PBEsol, and corrected for its size", "program": "VASP 6.6.1, with our DFT code for the band gap and the permittivities, and pydefect 0.10.1 for the correction", "known_error": "Only two deep acceptors' levels were checked, which were 0.06 and 0.13 eV deeper than measured; it binds localised holes less deeply than our study in r²SCAN, by up to 2 eV in the widest gaps."}, "notes": ["Only the nearest neighbours are listed, so longer bonds may be left out.", "The remaining notes are on the crystal's structure and ground state.", "The gap in r²SCAN is typically 20 to 30% too narrow, by our tests."], "caution": "Some of these results are doubtful; see the notes after them.", "values": {"host_band_gap_eV": 5.77, "stable_charges": [0, -1], "further_charges_may_be_stable": true, "transition_levels": [{"charges": "0/-1", "above_valence_band_eV": 1.08, "below_conduction_band_eV": 4.69}]}, "structure": {"cell": {"a": 7.03, "b": 12.197, "c": 18.19, "beta": 90.86}, "sites": [["Y", "4a", 0, 0, 0], ["Y", "4e", 0, 0.0084, 0.25], ["Y", "4e", 0, 0.3186, 0.25], ["Y", "4e", 0, 0.6551, 0.25], ["Y", "8f", 0.0196, 0.3344, 0.5006], ["Si", "8f", 0.0798, 0.1722, 0.6288], ["Si", "8f", 0.205, 0.2106, 0.1211], ["Si", "8f", 0.2161, 0.4562, 0.125], ["O", "8f", 0.1383, 0.1535, 0.1982], ["O", "8f", 0.1435, 0.1555, 0.042], ["O", "8f", 0.1641, 0.4841, 0.7028], ["O", "8f", 0.1663, 0.483, 0.5465], ["O", "8f", 0.1942, 0.1769, 0.708], ["O", "8f", 0.1966, 0.175, 0.5516], ["N", "8f", 0.0421, 0.0524, 0.8732], ["N", "8f", 0.0538, 0.2888, 0.8746], ["N", "8f", 0.0966, 0.3355, 0.123]], "relaxed_in": "r²SCAN", "starting_structure": "a measured one from the Crystallography Open Database"}, "ground_state": {"method": "r²SCAN", "program": "our DFT code", "energy_above_hull_meV_per_atom": 0, "magnetic_order": "none"}, "notes_on_the_results": {"notes": ["By its imaginary polar vibration the perfect crystal would distort at 0 K, and these numbers are for the undistorted form.", "Charges from +1 to −1 were calculated, in a supercell of 180 atoms whose images lie 12.2 Å apart. There, at one mean-value k-point, away from Γ, VASP relaxed ten defect structures with PBEsol, and then, with r²SCAN, the best at each charge that the defect held. A relaxation stops, often at its first step in the second functional, once it is predicted to gain under 4 meV more in the first or 8 meV in the second, and that gain is counted. One that runs out of steps may have up to 50 meV left. The size correction (after Kumagai and Oba) uses a static permittivity taken as 11 to 32 by axis. In our DFT code's perturbation theory with r²SCAN a polar vibration is imaginary, at 31i cm⁻¹, so the crystal has no static permittivity of its own, and that vibration is taken as real and very soft. Of three sites it is on the one that is lowest at a charge of −1, by 0.06 and 0.19 eV in PBEsol. Its other charges were started only there, and on another site its levels may differ. Of the five sites that Y has, only three were calculated.", "VASP then ran HSE06 on two of the defect's structures and on the perfect cell, with the atoms held. Those are the states that were stable in r²SCAN or might become so, and the hybrid hasn't tested any other charge. The valence-band top is the perfect cell's highest level, moved by r²SCAN's step from its k-point to the true top, and the gap of 5.8 eV is HSE06's by our DFT code.", "As the Fermi level rises through the gap, the defect's charge goes from 0 to −1. (0/−1) lies 1.08 eV above the valence-band top and 4.69 eV below the conduction-band bottom. No positive state was found to be stable in the gap (but no starting structure put a second hole into the first one's distortion).", "Counting from the valence-band top, the study from r²SCAN's energies, in the same gap, has (0/−1) at 1.53 eV. That study's energy at a charge of 0 isn't plain r²SCAN's, whose self-interaction tends to spread a carrier. The trapped hole's energy is taken from its orbital, as calculated in the same structure without that carrier.", "At a charge of −1, it has 2 O at 2.04 Å and 2 N at 2.22 Å, where Y had 4 O at 2.24 to 2.50 Å and 2 N at 2.37 Å (of which 2 O are now 2.72 to 2.79 Å away). At a charge of 0, with one unpaired electron and 74% of the atoms' spin on one N, it has 3 O at 2.00 to 2.27 Å and 2 N at 2.16 to 2.19 Å, where Y had 4 O at 2.24 to 2.50 Å and 2 N at 2.37 Å (of which 1 O is now 3.21 Å away), and lies 0.4 Å off the site.", "With self-interaction taken out, the study in r²SCAN traps a hole 1.53 eV from the valence-band top, at a charge of 0. Methods can differ by half an eV or more on such a carrier, even on one structure.", "HSE06 often makes so wide a gap too narrow, by a few tenths of an eV or, in the widest, by over 2 eV, so levels may lie further from one edge or both than is given, and one just inside the true gap may be missed."]}, "run_times": {"this_property": ["Our DFT code, r²SCAN single point (60 atoms, 12 k-points): 6 s on 16 vCPUs (AMD EPYC).", "Our DFT code, HSE06 single point with band energies (60 atoms, 9 k-points, bands at 4 k-points): 9.0 min on 16 vCPUs (AMD EPYC).", "Our DFT code, r²SCAN single point with band energies (60 atoms, 30 k-points, bands at 4 k-points): 13 s on 16 vCPUs (AMD EPYC).", "Our DFT code, r²SCAN DFPT Γ-point phonons, permittivity and Born charges with their ground state (60 atoms, 12 k-points, further k-points of its own for the field's response): 3.6 min on 16 vCPUs (AMD EPYC).", "pydefect, finite-size charge corrections, 21 runs: 2 to 4 s each on 4 vCPUs, summing to 59 s.", "Its runs, timed or not, include those on the perfect crystal, and the semilocal search for the defect's structures."]}}